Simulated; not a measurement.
{"formula": "LaFeAl5", "space_group": "P4/mmm", "property": "optical response and colour of a metal", "method": {"name": "r²SCAN", "program": "dft", "known_error": "In our tests on 21 metals, its reflectance near 633 nm missed the measured one by 4 percentage points in the median, but by 19 to 28 in copper, TiN and AuAl₂, and in an earlier test by 38 in VN."}, "notes": ["The spectrum is that of independent particles, without local fields or spin–orbit coupling. The free electrons' damping isn't calculated, but taken as 0.1 eV. The transitions between bands are smeared by 0.1 eV, and their lifetimes, which would smooth peaks and dips, are left out.", "A reflectance is a flat surface's at normal incidence, and the colour is that of its mirror reflection in daylight. They and ε are means over polarisations. The film is free-standing and has that mean ε, and the sunlight is AM1.5G. The sphere is far smaller than the wavelength, and a value for a range is a mean over photon energy. The dip is the lowest clear local minimum from 390 to 750 nm, and its place is only rough.", "These are the figures of the magnetic order that is given, and can change much with that order. The plasma energy and colour can be far off if the moments are false. r²SCAN misplaces the f levels of La, so the transitions from or to them are unreliable.", "The lowest plasmon is taken as the first energy at which ε₁ rises through zero with an ε₂ under 2, or under 5 if that zero is sharp. The strongest peak of energy loss can lie far higher. Over 8 eV ε₁ often grazes zero, so the plasmon can be many eV wide, and another zero could have counted. Its energy hasn't been tested against measurement.", "The remaining notes are on the crystal's structure and ground state.", "r²SCAN puts the magnetic metals Cr, Fe and Co too low in energy beside many of their compounds, so one that has been made can seem unstable, most of all where that element is among its competing phases.", "r²SCAN can give a metal moments that are too large, or that the real one lacks, and can choose the wrong order."], "structure": {"cell": {"a": 4.33, "c": 7.107}, "sites": [["La", "1a", 0, 0, 0], ["Fe", "1b", 0, 0, 0.5], ["Al", "1c", 0.5, 0.5, 0], ["Al", "4i", 0, 0.5, 0.3173]], "relaxed_in": "r²SCAN", "starting_structure": "a calculated one from the Alexandria database"}, "values": {"unscreened_plasma_energy_of_free_electrons_eV": 2.68, "least_unscreened_plasma_energy_over_polarisations_eV": 2.61, "polarisation_of_plasmon_and_onset": "none, as they are those of the mean ε", "lowest_plasmon_eV": 14.76, "interband_onset_eV": null, "reflectance_percent": {"450 nm": 53, "550 nm": 57, "633 nm": 59, "650 nm": 59}, "permittivity_at_633_nm": {"ε1": -1.4, "ε2": 28}, "dip_in_reflectance": {"wavelength_nm": 460, "reflectance_percent": 53}, "interband_ε2": {"0.5 eV": 58, "0.75 eV": 46, "1 eV": 36, "1.25 eV": 36, "1.5 eV": 30, "2 eV": 27, "3 eV": 18, "5 eV": 8.8}, "plasmonic_quality_−ε1/ε2_at_633_nm": 0.05, "colour_CIELAB": {"L*": 80, "a*": 1, "b*": 3, "C*": 4}, "sunlight_absorbed_by_an_opaque_piece_percent": 41, "daylight_through_a_10_nm_film_percent": 20, "width_of_hyperbolic_range_eV": 0.0, "absorption_of_a_small_sphere_in_water_um2_per_um3": {"400 to 700 nm": 13, "700 to 1350 nm": 4.2}, "mean_interband_ε2_from_800_to_2500_nm": 40}, "ground_state": {"method": "r²SCAN", "program": "dft", "energy_above_hull_meV_per_atom": 139, "magnetic_order": "antiferromagnetic"}, "notes_on_the_results": {"notes": ["The free electrons' plasma energy is 2.68 eV (2.6 across c and 2.8 along c). The mean ε₁ first rises through zero at 0.44 eV, but with an ε₂ of 71 that is too damped to count as a plasmon. The lowest zero that is sharp, or has little loss, is the plasmon at 14.76 eV.", "The mean ε₂ of the transitions between bands is already over 1 at 0.3 eV, the lowest energy that is looked at, so no onset is given. A clear window, in which it stays under 1 just above the plasmon, is looked for only where the plasmon lies under 5 eV.", "At 633 nm, by axis, ε is −4.1 + 32i across c and 3.9 + 19i along c. Depending on the polarisation, it reflects 63% across c and 50% along c, a contrast of 13 points.", "The absorption of a small sphere of it in water has no strong, clear peak between 0.5 and 5 eV, but rises to 59 μm² per μm³ by 5 eV. The sphere's plasmon needs ε₁ near −3.5 and a small ε₂.", "From 0.69 eV to 1.73 eV, ε₁ is negative for one polarisation and positive for another, and that is the widest of several such stretches. But to count as hyperbolic it has to be larger in size than ε₂ in both, and no such range is 0.05 eV wide. Within that stretch it comes nearest at 1.64 eV, where ε is 7.2 + 30i across c and −4.8 + 20i along c."]}, "run_times": {"this_property": ["r²SCAN single point with independent-particle optics (14 atoms, 392 k-points, 196-point k-mesh for the optics, 156 bands, k·p interpolation between the k-points, spin-polarised): 1.7 min on 16 vCPUs (Intel Xeon)."]}}